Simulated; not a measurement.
{"formula": "Ga2Se3", "space_group": "Cc", "property": "relaxed structure and ground state", "method": {"name": "revPBE", "program": "dft", "in_general": "The crystal is relaxed with density functional theory in a plane-wave PAW code, using revPBE, a GGA functional, with spin. DFT starts from a learned potential's guess (PET-MAD or PET-OMat) where that lies near the starting structure, and from the starting structure too where the guess goes far. A few collinear magnetic orders are tried wherever a moment survives, and the relaxation keeps the starting symmetry unless such an order lowers it. All this is at 0 K, for perfectly ordered crystals, without zero-point energy, spin–orbit coupling, a Hubbard U or long-range dispersion forces."}, "values": {"volume_Å3_per_atom": 27.47, "density_g_per_cm3": 4.55, "formation_energy_eV_per_atom": -0.56, "band_gap_eV": 1.08, "least_direct_gap_eV": 1.08, "magnetic_order": "none"}, "structure": {"cell": {"a": 6.913, "b": 12.233, "c": 6.844, "beta": 108.36}, "sites": [["Ga", "4a", 0, 0.0857, 0], ["Ga", "4a", 0.0353, 0.2494, 0.5048], ["Se", "4a", 0.1387, 0.4088, 0.3631], ["Se", "4a", 0.1496, 0.2535, 0.89], ["Se", "4a", 0.1567, 0.0769, 0.3836]], "relaxed_in": "revPBE", "starting_structure": "a measured one from the Crystallography Open Database", "before_relaxation": {"space_group": "Cc", "cell": {"a": 6.66, "b": 11.65, "c": 6.66, "beta": 108.12}, "sites": [["Ga", "4a", 0, 0.0798, 0], ["Ga", "4a", 0.0301, 0.2568, 0.5033], ["Se", "4a", 0.1312, 0.4207, 0.3632], ["Se", "4a", 0.1411, 0.2572, 0.8927], ["Se", "4a", 0.1678, 0.0818, 0.3884]]}}, "measured": ["Measured at an unlisted temperature: a = 6.660 Å, b = 11.650 Å, c = 6.660 Å and β = 108.12° (Acta Crystallographica C 39, 968, 1983; COD 2020137). The relaxed volume is 11.8% larger. In the measured cell, the relaxed fractional coordinates put every atom within 0.15 Å of its measured place."], "notes_on_the_results": {"notes": ["Relaxed Ga₂Se₃: space group Cc, 10 atoms in the primitive cell, 27.47 Å³ per atom, 4.55 g/cm³", "Neighbours: Ga1 has 4 Se (1 at 2.38, 2 at 2.51 and 1 at 2.52 Å) [GaSe₄ tetrahedron, angles 102 to 118°]. Ga2 has 4 Se at 2.39 to 2.53 Å [GaSe₄ tetrahedron, angles 106 to 112°]. Se1 has 2 Ga at 2.38 and 2.39 Å (106° apart). Se2 has 3 Ga (1 at 2.50, 1 at 2.52 and 1 at 2.53 Å). Se3 has 3 Ga at 2.51 Å. The shortest Ga–Ga distance is 3.80 Å.", "Formation energy: −0.560 eV per atom, from α-Ga (space group Cmce) and trigonal Se (space group P3_121).", "Magnetism: no moments survive from a start with parallel spins.", "Band gap (revPBE): 1.08 eV, direct, at Γ."]}, "run_times": {"this_calculation": ["revPBE single point, 2 runs (10 atoms): 24 s (36 k-points, spin-polarised) and 35 s (135 k-points) on 4 vCPUs.", "revPBE relaxation (10 atoms, 36 k-points, 7 steps): 32 s on 4 vCPUs (Intel Xeon).", "revPBE single point with band energies, 2 runs (10 atoms, 36 k-points): 14 s (bands at 13 k-points) and 19 s (bands at 64 k-points) on 4 vCPUs.", "Together these used 8.3 vCPU-minutes."]}}